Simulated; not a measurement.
{"molecule": "Rh(C2H4)2", "what": "The cross section and rate for the ionisation of bis(ethylene)rhodium by electrons, with its polarisability, in the gas", "formula": "C4H8Rh", "ligands": {"C2H4": "ethylene"}, "about": "Each species is calculated as one molecule in vacuum, in its lowest form found. Molecules are chosen to fill series, and some have never been made.", "series": ["The ions of M(C2H4)2, in the gas", "The ions of RhL2 (L neutral), in the gas", "The ions of Rh(C2H4)₂₋ₙ(CO)ₙ, in the gas"], "method": {"structure": "The lowest form found of the neutral, a doublet, from starts that the learned potential OrbMol-v2 proposed. It was relaxed in ωB97X-D3(BJ), in PySCF.", "cross_section": "The binary-encounter-Bethe (BEB) model of Kim and Rudd (Phys. Rev. A 50, 3954), a formula with no fitted constant, on the binding and kinetic energies of Hartree–Fock orbitals from PySCF 2.15.1. Those are in def2-TZVP. The level with the largest share (100%) of the orbital that ωB97X-D3(BJ)'s ion lacks is moved to ωB97M-V's vertical ionisation energy, as is any that lies above that, and the others keep Hartree–Fock's energies, which are often too deep. The rates depend strongly on those levels, so they're rougher than the peak. It's the total over all the ions that a collision gives, but leaves out excitation followed by autoionisation. Orbitals of like energies are listed together. Atoms beyond Ne have that basis uncontracted, and SBKJC core potentials, after Huo and Kim (Chem. Phys. Lett. 319, 576). Ionisation from those cores is left out.", "on_G₀W₀'s_levels": "The same sum, on ωB97X-D3(BJ)'s orbitals in that basis, with their binding energies from PySCF's G₀W₀ (density-fitted, by analytic continuation), and with no level moved. Each estimates a band of the photoelectron spectrum, without spin–orbit coupling, though beyond about 20 eV a real band often breaks up into satellites. Levels that DFT puts deeper than 40 eV only keep DFT's energies, and are marked so. A level's make-up is Löwdin's, in the free atoms' orbitals. Each spin has levels of its own, which only roughly stand for the ion's multiplets.", "dipole_and_polarisability": "ωB97M-V without its VV10 term, in PySCF, with all electrons in x2c-TZVPPall and diffuse functions. The polarisability is the electronic part alone, from the dipole in small static fields."}, "checks_against_measurements": ["On 1 measured peak cross section of a transition metal's compound, BEB on Hartree–Fock's levels is off by 0.30 Å² (2.0%), but that is too few to judge. BEB on G₀W₀'s levels is off by 9.7%.", "The rates, and the cross sections away from the peak, aren't checked.", "On 23 measured first photoelectron bands of transition metals' compounds (mostly closed shells), G₀W₀ is off by a mean of 0.25 eV (2.6%) and at most 0.7 eV, which passes the limit of 5% that was set beforehand. Their deeper levels aren't checked.", "On 16 measured polarisabilities (of hydrides, halides, three metallocenes and OsO4), ωB97M-V is off by a mean of 0.31 Å³ (3.6%), which passes the limit of 6% that was set beforehand, as do its trends. It had no case like this one, so this counts as unchecked."], "vertical_ionisation_energy_eV": {"ωB97M-V": 7.05, "PBE0-D3(BJ)": 7.01, "r²SCAN-D4": 7.02, "B2GP-PLYP-D3(BJ)": 7.23, "CCSD(T)": 7.11}, "Hartree–Fock_orbitals_[binding_eV,kinetic_eV,electrons]": [[8.3, 68.4, 1], [8.5, 73.1, 1, "moved to the ionisation energy"], [8.7, 49.5, 1], [9.1, 59.8, 3], [9.5, 72.6, 1], [9.9, 64.4, 2], [10.6, 43.2, 1], [10.7, 34.6, 1], [12.0, 30.1, 1], [12.6, 43.0, 1], [13.8, 28.4, 4], [15.7, 33.5, 2], [16.0, 32.2, 1], [16.5, 35.0, 1], [17.3, 25.0, 4], [21.7, 33.7, 4], [28.0, 39.2, 4], [61.0, 64.7, 3], [62.5, 64.4, 2], [64.5, 64.8, 1], [99.4, 43.0, 2], [305.6, 435.9, 8]], "BEB_cross_section_Å²": {"8 eV": 0.0772, "10 eV": 0.617, "12 eV": 1.77, "15 eV": 3.77, "20 eV": 7.3, "30 eV": 12.4, "50 eV": 16.5, "70 eV": 17.3, "100 eV": 16.9, "200 eV": 13.5, "500 eV": 8.03, "1000 eV": 4.89}, "its_peak": {"eV": 74, "Å²": 17.4}, "BEB_rate_coefficient_for_Maxwellian_electrons_m³_per_s": {"kT = 2 eV": {"value": 9.1e-16, "with_the_methods'_highest_and_lowest_ionisation_energies": [8.8e-16, 9.1e-16]}, "kT = 3 eV": {"value": 5.6e-15, "with_the_methods'_highest_and_lowest_ionisation_energies": [5.5e-15, 5.6e-15]}, "kT = 5 eV": {"value": 2.9e-14, "with_the_methods'_highest_and_lowest_ionisation_energies": [2.9e-14, 2.9e-14]}, "kT = 10 eV": {"value": 1.3e-13, "with_the_methods'_highest_and_lowest_ionisation_energies": [1.3e-13, 1.3e-13]}}, "on_G₀W₀'s_levels": {"G₀W₀_levels_[binding_eV,kinetic_eV,electrons,make-up]": [[6.9, 70.9, 2, "95% Rh 4d"], [7.5, 70.5, 2, "94% Rh 4d"], [7.7, 54.7, 1, "60% Rh 4d, 22% C 2p"], [8.4, 61.0, 2, "75% Rh 4d, 21% C 2p"], [8.7, 62.4, 2, "76% Rh 4d"], [10.1, 34.3, 2, "89% C 2p"], [11.5, 32.8, 1, "84% C 2p"], [11.7, 37.5, 1, "78% C 2p"], [12.9, 28.7, 4, "50% C 2p, 47% H 1s"], [14.4, 33.9, 2, "71% C 2p, 25% H 1s"], [14.8, 33.8, 2, "60% C 2p, 24% H 1s"], [15.9, 25.4, 4, "65% C 2p, 28% H 1s"], [19.3, 34.6, 4, "35% C 2s, 35% H 1s"], [24.1, 40.0, 4, "64% C 2s, 20% H 1s"], [54.7, 65.1, 5, "100% Rh 4p", "DFT's"], [56.4, 65.0, 1, "98% Rh 4p", "DFT's"], [88.3, 43.8, 2, "97% Rh 4s", "DFT's"], [279.6, 435.5, 8, "99% C 1s", "DFT's"]], "BEB_cross_section_Å²": {"8 eV": 0.296, "10 eV": 1.5, "12 eV": 3.02, "15 eV": 5.54, "20 eV": 9.79, "30 eV": 15.5, "50 eV": 19.7, "70 eV": 20.4, "100 eV": 19.7, "200 eV": 15.6, "500 eV": 9.13, "1000 eV": 5.53}, "its_peak": {"eV": 70, "Å²": 20.4}, "BEB_rate_coefficient_for_Maxwellian_electrons_m³_per_s": {"kT = 2 eV": 1.7e-15, "kT = 3 eV": 9e-15, "kT = 5 eV": 4.2e-14, "kT = 10 eV": 1.7e-13}, "agreement": "Its first level, at 6.85 eV, is 4% below ωB97M-V's vertical ionisation energy without its spin–orbit shift. Its peak is 18% above that on Hartree–Fock's levels, and its rate at kT = 3 eV is 62% above theirs."}, "in_ωB97M-V": {"dipole_moment_D": 0.0, "mean_polarisability_Å³": 13.2}, "atoms_in_ωB97X-D3(BJ)_Å": "Rh 0.000 0.000 0.000; C -0.722 1.294 1.527; C 0.007 0.257 2.111; H -1.818 1.267 1.514; H -0.270 2.283 1.384; H -0.506 -0.599 2.565; H 1.042 0.418 2.437; C -0.220 -1.162 -1.768; C 0.944 -0.398 -1.864; H -0.171 -2.222 -1.494; H -1.138 -0.846 -2.279; H 0.956 0.529 -2.451; H 1.924 -0.848 -1.667", "run_times": ["ωB97X-D3(BJ) relaxations of a neutral species, with its vibrations, and its single points in four functionals and with spin–orbit coupling, and its ions at that structure, its Hartree–Fock orbitals and its dipole in small fields, in PySCF (13 atoms): 599 s on 8 vCPUs (AMD EPYC).", "ωB97X-D3(BJ) single points of a neutral and its cation, with the neutral's Hartree–Fock orbitals and G0W0 levels, in PySCF (13 atoms): 78 s on 4 vCPUs (AMD EPYC)."]}